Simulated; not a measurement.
{"formula": "Na6CdCl8", "space_group": "Fm-3m", "property": "point defect", "of": {"defect": "interstitial H"}, "method": {"name": "HSE06 supercell at one k-point, with the atoms held where r²SCAN left them after a search in PBEsol, and corrected for its size", "program": "VASP 6.6.1, with our DFT code for the band gap and the permittivities, and pydefect 0.10.1 for the correction"}, "notes": ["Charges from +1 to −1 were calculated, in a supercell of 60 atoms whose images lie 11.2 Å apart. There, at one mean-value k-point, away from Γ, VASP relaxed eleven defect structures with PBEsol, and then, with r²SCAN, the best at each charge that the defect held. A relaxation stops, often at its first step in the second functional, once it is predicted to gain under 4 meV more in the first or 8 meV in the second, and that gain is counted. One that runs out of steps may have up to 50 meV left. The size correction (after Kumagai and Oba) uses a static permittivity of 5.4.", "Only its likeliest places were calculated, so a lower one may have been missed. Only the nearest neighbours are listed, so longer bonds may be left out.", "The remaining notes are on the crystal's structure and ground state.", "The gap of a halide in r²SCAN is typically 25 to 35% too narrow, by our tests."], "caution": "Some of these results are doubtful; see the notes after them.", "structure": {"cell": {"a": 11.217}, "sites": [["Na", "24d", 0, 0.25, 0.25], ["Cd", "4a", 0, 0, 0], ["Cl", "8c", 0.25, 0.25, 0.25], ["Cl", "24e", 0.2361, 0, 0]], "relaxed_in": "r²SCAN", "starting_structure": "a calculated one from the Materials Project"}, "values": {"host_band_gap_eV": 5.6, "stable_charges": [1, -1], "transition_levels": [{"charges": "+1/-1", "above_valence_band_eV": 3.67, "below_conduction_band_eV": 1.93}]}, "ground_state": {"method": "r²SCAN", "program": "our DFT code", "energy_above_hull_meV_per_atom": 0, "magnetic_order": "none"}, "notes_on_the_results": {"notes": ["VASP then ran HSE06 on three of the defect's structures and on the perfect cell, with the atoms held. Those are the states that were stable in r²SCAN or might become so, and the hybrid hasn't tested any other charge. The valence-band top is the perfect cell's highest level, moved by r²SCAN's step from its k-point to the true top, and the gap of 5.6 eV is HSE06's by our DFT code.", "As the Fermi level rises through the gap, the defect's charge goes from +1 to −1. (+1/−1) lies 3.67 eV above the valence-band top and 1.93 eV below the conduction-band bottom. It takes more than one electron at once (negative U), and there the charge 0 lies 0.70 eV higher.", "Counting from the valence-band top, the study from r²SCAN's energies, in the same gap, has (+1/0) at 3.29 eV; (0/−1) unsettled at 3.86 eV. That study's energy at a charge of 0 isn't plain r²SCAN's, whose self-interaction tends to spread a carrier. The trapped electron's energy is taken from its orbital, as calculated in the same structure without that carrier.", "At a charge of +1, it has 1 Cl at 1.30 Å. At a charge of −1, it has 1 Cd at 1.71 Å, and 3 Cl atoms have moved 0.7 to 0.8 Å away from it.", "With self-interaction taken out, the study in r²SCAN traps an electron 2.31 eV from the conduction-band bottom, at a charge of 0. Methods can differ by half an eV or more on such a carrier, even on one structure.", "HSE06 often makes so wide a gap too narrow, by a few tenths of an eV or, in the widest, by over 2 eV, so levels may lie further from one edge or both than is given, and one just inside the true gap may be missed."], "on_the_method": {"known_error": "This sort of defect wasn't checked systematically, but donors' levels deeper than 0.1 eV were 0.3 eV from measured ones on average, and anion vacancies' 0.5 eV."}}, "run_times": {"this_property": ["Our DFT code, r²SCAN single point (15 atoms, 3×3×3 k-mesh): 8 s on 4 vCPUs (AMD EPYC).", "Our DFT code, HSE06 single point (15 atoms, 16 k-points): 18 s on 16 vCPUs (AMD EPYC).", "Our DFT code, r²SCAN single point with band energies (15 atoms, 4×4×4 k-mesh, bands at 4 k-points): 8 s on 4 vCPUs (AMD EPYC).", "Our DFT code, r²SCAN DFPT Γ-point phonons, permittivity and Born charges with their ground state (15 atoms, 3×3×3 k-mesh, further k-points of its own for the field's response): 25 s on 16 vCPUs (AMD EPYC).", "pydefect, finite-size charge corrections, 21 runs: 2 to 3 s each on 4 vCPUs, summing to 50 s.", "Its runs, timed or not, include those on the perfect crystal, and the semilocal search for the defect's structures."]}}